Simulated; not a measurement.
{"formula": "CsGaAl2Cl8", "space_group": "R-3", "property": "relaxed structure and formation energy", "method": {"name": "r²SCAN+rVV10", "program": "dft"}, "notes": ["A learned potential took the relaxation's first steps, and DFT finished it. No distortion of lower symmetry was looked for, except any that an order of spins or orbitals brings, so the crystal may be unstable against one.", "The hull is built from a list of measured and predicted phases of these elements, in the same method. Most of those were relaxed by a learned potential and then loosely by DFT, which in a few left the potential's cell as it was.", "A label such as Cl1 counts that element's sites, in the structure's order.", "The formation energy is relative to bcc Cs, α-Ga, fcc Al and Cl₂ molecules.", "Our list of phases has no other structure of this formula, so none was compared.", "The gap of a halide in r²SCAN+rVV10 is typically 25 to 35% too narrow, by our tests."], "values": {"formation_energy_eV_per_atom": -1.826, "energy_above_hull_meV_per_atom": 22, "cohesive_energy_eV_per_atom": 3.64, "band_gap_eV": 4.78, "gap_is_direct": true, "least_direct_gap_eV": 4.78, "density_g_per_cm3": 2.59, "volume_Å3_per_atom": 28.85, "magnetic_order": "none", "dimensions_of_bonding": 3, "is_polar": false, "nearest_neighbours_Å": {"Al–Cl": 2.14, "Ga–Cl": 3.01, "Cs–Cl": 3.59}, "neighbours": {"Cs": "12 Cl (6 at 3.59 and 6 at 3.79 Å) [CsCl₁₂ cuboctahedron]", "Ga": "6 Cl at 3.01 Å [GaCl₆ octahedron]", "Al": "4 Cl (1 at 2.14 and 3 at 2.15 Å) [AlCl₄ tetrahedron]", "Cl1": "1 Al at 2.14 Å and 3 Cs at 3.79 Å", "Cl2": "1 Al at 2.15 Å, 1 Ga at 3.01 Å (Al–Cl–Ga 120°) and 1 Cs at 3.59 Å"}, "lowest_mixture_of_other_formulas": [{"formula": "CsAlCl4", "space_group": "Pnma", "share_of_atoms": 0.5, "formation_energy_eV_per_atom": -2.144, "structure_is_from": "the Materials Project"}, {"formula": "AlCl3", "space_group": "C2/m", "share_of_atoms": 0.333, "formation_energy_eV_per_atom": -1.856, "structure_is_from": "the Materials Project"}, {"formula": "GaCl2", "space_group": "C2/m", "share_of_atoms": 0.125, "formation_energy_eV_per_atom": -1.258, "structure_is_by_analogy": true}, {"formula": "Ga", "share_of_atoms": 0.042}], "energy_above_that_mixture_meV_per_atom": 22}, "structure": {"cell": {"a": 6.564, "c": 27.837}, "sites": [["Cs", "3a", 0, 0, 0], ["Ga", "3b", 0, 0, 0.5], ["Al", "6c", 0, 0, 0.2534], ["Cl", "6c", 0, 0, 0.3305], ["Cl", "18f", 0.0053, 0.3799, 0.4384]], "relaxed_in": "r²SCAN+rVV10", "before_relaxation": {"source": "a calculated one from the Alexandria database", "space_group": "R-3", "cell": {"a": 6.774, "c": 29.83}, "sites": [["Cs", "3a", 0, 0, 0], ["Ga", "3b", 0, 0, 0.5], ["Al", "6c", 0, 0, 0.2513], ["Cl", "6c", 0, 0, 0.3236], ["Cl", "18f", 0.0179, 0.3783, 0.4384]]}}, "notes_on_the_results": {"notes": ["Through its 6 Cl, Ga shares corners with 6 Al. Through its 4 Cl, Al shares corners with 3 Ga. That count leaves out Cs.", "The GaCl₂ in the mixture lies 30 meV per atom below a measured form, which is in space group Pnna (COD 2107309).", "No moments survive from a start with parallel spins.", "The band gap is direct, at the zone-boundary point k = (0, 0, 1.5). The valence bands are as high at a point near k = (0.14, 0, 1.5), to within 0.01 eV. Here k is in the reciprocal axes of the conventional cell."], "on_the_method": {"known_error": "On compounds with a large volume per atom in our tests, it missed measured formation enthalpies by 0.06 eV per atom and volumes by 1.7% on average. Its competing phases and elements may have used any of our builds. Put on one zero, their energies agreed within 0.13 meV per atom in nine of ten, but about one magnetic run in fifty ended in another state."}}, "run_times": {"relaxation_and_ground_state": ["The learned potential PET-MAD, first guess at the structure, which DFT may not use (12 atoms): 11 s on 4 vCPUs (AMD EPYC).", "r²SCAN+rVV10 single point (12 atoms, 32 k-points, spin-polarised): 11 s on 4 vCPUs (Intel Xeon).", "r²SCAN+rVV10 relaxation, 2 runs (12 atoms): 9 s (196 k-points, 2 steps) and 15 s (32 k-points, 7 steps) on 16 vCPUs (Intel Xeon).", "r²SCAN+rVV10 single point with band energies (12 atoms, 32 k-points, bands at 51 k-points): 6 s on 16 vCPUs (AMD EPYC).", "r²SCAN+rVV10 single point with band energies (12 atoms, 32 k-points, bands at 18 k-points): 14 s on 4 vCPUs (Intel Xeon).", "Together these used 10 vCPU-minutes."]}}